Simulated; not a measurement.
{"formula": "Ba3Ti2VO9", "space_group": "C2/m", "property": "band gap and magnetic moments under pressure", "method": {"name": "r²SCAN+U (U = 1.4 eV on Ti and 1 eV on V), from cells of slightly less and more volume with the shape and atoms relaxed, at 0 K", "program": "dft", "known_error": "In our tests of r²SCAN on nine mostly stiff crystals without moments, the gap's dE/d ln V was on average 1.0 eV from the measured one and its dE/dP 7 meV per GPa, though a soft crystal's error per GPa can be many times that, and those tests say nothing of a magnet's slopes."}, "notes": ["The remaining notes are on the crystal's structure and ground state.", "r²SCAN+U can choose the wrong magnetic order, or give one to a crystal that really has none.", "A U can give moments to a compound with one d electron that really has none, as it does the metal SrVO₃, and VO₂, whose ions really pair.", "With a U, an order of the d orbitals can distort a crystal far more than it really does."], "caution": "Some of these results are doubtful; see the notes after them.", "values": {"gap_slope_with_pressure_meV_per_GPa": null, "gap_slope_with_log_volume_eV": null, "least_direct_gap_slope_with_log_volume_eV": null, "log_moment_slope_with_log_volume": 0.88, "hydrostatic_bulk_modulus_GPa": 155}, "structure": {"cell": {"a": 9.744, "b": 5.663, "c": 6.913, "beta": 90.57}, "sites": [["Ba", "2a", 0, 0, 0], ["Ba", "4i", 0.3329, 0, 0.3345], ["Ti", "4i", 0.3378, 0, 0.8335], ["V", "2c", 0, 0, 0.5], ["O", "2b", 0, 0.5, 0], ["O", "4e", 0.25, 0.25, 0], ["O", "4i", 0.1544, 0, 0.6586], ["O", "8j", 0.0875, 0.2549, 0.3312]], "relaxed_in": "r²SCAN+U (U = 1.4 eV on Ti and 1 eV on V)", "starting_structure": "a calculated one from the Alexandria database"}, "ground_state": {"method": "r²SCAN+U", "program": "dft", "energy_above_hull_meV_per_atom": 29, "band_gap_eV": 1.02, "magnetic_order": "antiferromagnetic"}, "notes_on_the_results": {"notes": ["With 2% less and more volume (steps of 0.02 in ln V), and the shape and atoms relaxed, in the same magnetic order, the pressure changes by +3.32 and −2.90 GPa, which is a bulk modulus of 155 GPa. Each 1% of volume changes a by 0.36%, b by 0.31% and c by 0.33%, and the angles too.", "The r²SCAN+U gap changes by −105 meV when squeezed and by +117 meV when stretched. Those make no single slope. The squeezed side alone gives a dE/d ln V of 5.23 eV and the stretched side 5.86, and neither counts as a result.", "The least direct gap changes by −104 meV when squeezed and by +117 meV when stretched. Those make no single slope. The squeezed side alone gives a dE/d ln V of 5.22 eV and the stretched side 5.86, and neither counts as a result.", "The integral of the spin density's size, which is 0.08 μB per atom, changes by −1.72% when squeezed and by +1.79% when stretched, so d ln m/d ln V is 0.88.", "The remaining notes are on the crystal's structure and ground state.", "The crystal's relaxation began in space group P-3m1 with 15 atoms in the primitive cell, and didn't keep that symmetry.", "The lowest calculated mixture of competing phases rests on the fitted energy of V, with which that metal's compounds are usually off by 0.1 eV for each of its atoms, and seldom by over 0.3. Alloys and other metal-rich compounds of V are left out in r²SCAN+U, and one of them might lower the mixture."]}, "run_times": {"this_property": ["r²SCAN+U relaxation in a fixed cell, 9 runs (30 atoms, 120 k-points, spin-polarised): from 1.7 min (4 steps) to 3.1 min (5 steps) on 16 vCPUs (AMD EPYC), summing to 21 min.", "r²SCAN+U single point with band energies, 3 runs (30 atoms, 120 k-points, spin-polarised): from 59 s (bands at 74 k-points) to 68 s (bands at 77 k-points) on 16 vCPUs (AMD EPYC), summing to 3.2 min.", "Together these used 6.4 vCPU-hours."]}}